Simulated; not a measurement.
{"formula": "ZnSnSbP", "space_group": "I2_12_12_1", "property": "band gap", "method": {"name": "HSE06, without phonons or spin–orbit coupling, but for the values that name the coupling", "program": "dft"}, "notes": ["The change that spin–orbit coupling makes to the gap is from HSE06 made self-consistent with it.", "In our tests on 16 gaps under 4 eV, HSE06 with the coupling was 0.2 eV narrower than measured on average, and it can be 1 eV narrower in an ionic crystal.", "The remaining notes are on the crystal's structure and ground state.", "The ground state's two gaps alone don't show whether spin–orbit coupling has inverted the bands."], "values": {"band_gap_eV": 0.52, "gap_type": "direct", "valence_top_at": "Γ", "conduction_bottom_at": "Γ", "least_direct_gap_eV": 0.52, "band_gap_with_spin_orbit_eV": 0.39, "least_direct_gap_with_spin_orbit_eV": 0.39}, "structure": {"cell": {"a": 5.919, "b": 5.958, "c": 12.005}, "sites": [["Zn", "4c", 0, 0.25, 0.1041], ["Sn", "4c", 0, 0.25, 0.6178], ["Sb", "4a", 0.2104, 0, 0.25], ["P", "4b", 0.25, 0.487, 0]], "relaxed_in": "r²SCAN+rVV10", "starting_structure": "a calculated one from the Open Quantum Materials Database"}, "ground_state": {"method": "r²SCAN+rVV10", "program": "dft", "energy_above_hull_meV_per_atom": 56, "band_gap_eV": 0.16, "band_gap_with_spin_orbit_eV": 0.06, "magnetic_order": "none"}, "notes_on_the_results": {"on_the_method": {"known_error": "In our tests on 27 semiconductors to which it gave under 1 eV, HSE06 missed the measured gap by 0.2 eV on average."}}, "run_times": {"this_property": ["HSE06 single point with band energies, 4 runs (8 atoms): from 24 s (48 k-points, bands at 4 k-points) to 37 s (75 k-points, bands at 4 k-points) on 16 vCPUs (AMD EPYC), summing to 2.1 min.", "HSE06+SOC single point (8 atoms, 48 k-points): 96 s on 16 vCPUs (AMD EPYC).", "HSE06+SOC single point with band energies, 2 runs (8 atoms, 48 k-points, bands at 4 k-points): 3.7 to 4.7 min each on 16 vCPUs (AMD EPYC).", "Together these used 3.2 vCPU-hours."]}}